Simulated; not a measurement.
{"formula": "Li3GaN2", "space_group": "Ia-3", "property": "relaxed structure and formation energy", "method": {"name": "r²SCAN", "program": "dft", "known_error": "On compounds other than oxides and halides in our tests, it missed measured formation enthalpies by 0.06 eV per atom and volumes by 1.6% on average. Its competing phases and elements may have used any of our builds. Put on one zero, their energies agreed within 0.13 meV per atom in nine of ten, but about one magnetic run in fifty ended in another state."}, "notes": ["A learned potential took the relaxation's first steps, and DFT finished it. No distortion of lower symmetry was looked for, except any that an order of spins or orbitals brings, so the crystal may be unstable against one.", "The hull is built from a list of measured and predicted phases of these elements, in the same method. Most of those were relaxed by a learned potential and then loosely by DFT, which in a few left the potential's cell as it was.", "A label such as N1 counts that element's sites, in the structure's order.", "The formation energy is relative to bcc Li, α-Ga and N₂ molecules.", "Our list of phases has no other structure of this formula, so none was compared.", "The gap in r²SCAN is typically 20 to 30% too narrow, by our tests."], "values": {"formation_energy_eV_per_atom": -0.664, "energy_above_hull_meV_per_atom": 0, "cohesive_energy_eV_per_atom": 3.52, "band_gap_eV": 3.07, "gap_is_direct": true, "least_direct_gap_eV": 3.07, "density_g_per_cm3": 3.61, "volume_Å3_per_atom": 9.1, "magnetic_order": "none", "dimensions_of_bonding": 3, "is_polar": false, "nearest_neighbours_Å": {"Ga–N": 1.95, "Li–N": 2.06}, "neighbours": {"Li": "4 N at 2.06 to 2.15 Å, 4 Li at 2.30 Å and 2 Ga at 2.50 and 2.53 Å [LiN₄ tetrahedron, angles 98 to 116°]", "Ga": "4 N (1 at 1.95 and 3 at 1.99 Å) and 6 Li (3 at 2.50 and 3 at 2.53 Å) [GaN₄ tetrahedron]", "N1": "2 Ga at 1.95 Å and 6 Li at 2.13 Å [NGa₂Li₆ cube]", "N2": "2 Ga at 1.99 Å and 6 Li (2 at 2.06, 2 at 2.12 and 2 at 2.15 Å) [NGa₂Li₆ cube]"}, "shortest_distances_of_other_pairs_Å": {"Ga–Ga": 3.38}, "lowest_mixture_of_other_formulas": [{"formula": "Li3N", "space_group": "P6/mmm", "share_of_atoms": 0.667, "formation_energy_eV_per_atom": -0.446, "structure_is_from": "the Materials Project"}, {"formula": "GaN", "space_group": "P6_3mc", "share_of_atoms": 0.333, "formation_energy_eV_per_atom": -0.653, "structure_is_from": "the Materials Project"}], "energy_above_that_mixture_meV_per_atom": -149}, "measured": ["Measured at an unlisted temperature: a = 9.594 Å (Juza and Hund, Zeitschrift für anorganische und allgemeine Chemie 257, 13, 1948; COD 1537476). The relaxed volume is 1.1% smaller. In the measured cell, the relaxed fractional coordinates put every atom within 0.12 Å of its measured place.", "Measured: band gap 4.15 eV (cubic).", "Measured: density 3.35 g/cm³ (powder).", "Measured: density 3.35 g/cm³ (cubic, experimental, not X-ray density).", "Measured: optical gap 4.15 eV (Li3AlN2 type, 298 K, optical absorbance and photoacoustic).", "Measured: optical gap 4.15 eV (optical absorbance).", "Measured: volume 9.20 Å³/atom (diffraction)."], "structure": {"cell": {"a": 9.559}, "sites": [["Li", "48e", 0.1147, 0.1464, 0.3776], ["Ga", "16c", 0.118, 0.118, 0.118], ["N", "8a", 0, 0, 0], ["N", "24d", 0.2274, 0, 0.25]], "relaxed_in": "r²SCAN", "before_relaxation": {"source": "a measured one from the Crystallography Open Database", "space_group": "Ia-3", "cell": {"a": 9.594}, "sites": [["Li", "48e", 0.114, 0.152, 0.381], ["Ga", "16c", 0.117, 0.117, 0.117], ["N", "8a", 0, 0, 0], ["N", "24d", 0.215, 0, 0.25]]}}, "notes_on_the_results": {"notes": ["Through its 4 N, Li shares edges with 4 Li and 2 Ga, and corners with 12 Li (Li–N–Li 92 to 180°) and 4 Ga. Through its 4 N, Ga shares edges with 6 Li, and corners with 12 Li and 4 Ga (Ga–N–Ga 117 to 180°).", "The relaxed crystal is itself among the listed phases, one from the Materials Project, and the Materials Project or the COD lists a sample in its space group.", "No moments survive from a start with parallel spins.", "The band gap is direct, at Γ."]}, "run_times": {"relaxation_and_ground_state": ["The learned potential PET-MAD, first guess at the structure, which DFT may not use (48 atoms): 16 s on 4 vCPUs (AMD EPYC).", "r²SCAN single point (48 atoms, 3×3×3 k-mesh, spin-polarised): 16 s on 4 vCPUs (AMD EPYC).", "r²SCAN single point (48 atoms, 5×5×5 k-mesh): 9 s on 16 vCPUs (AMD EPYC).", "r²SCAN relaxation (48 atoms, 3×3×3 k-mesh, 4 steps): 11 s on 16 vCPUs (AMD EPYC).", "r²SCAN single point with band energies (48 atoms, 3×3×3 k-mesh, bands at 25 k-points): 10 s on 16 vCPUs (AMD EPYC).", "r²SCAN single point with band energies (48 atoms, 3×3×3 k-mesh, bands at 2 k-points): 9 s on 4 vCPUs (AMD EPYC).", "Together these used 11 vCPU-minutes."]}}